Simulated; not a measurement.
{"title": "Selective deposition: a molecule's loss from a full layer of SiMe₂(nBu)(NMe₂) [butyl(dimethylamino)dimethylsilane] on bare Cu(111), by H₂O [water]", "notation": "A star marks what is bound to the surface. Where an atom or a bond is called the face's, it may be the layer's.", "scope": "Only a few sorts of loss were searched, and “the by-product” is whatever leaves the layer. The co-reactant has to react within the layer. Any that splits elsewhere on the metal and diffuses in is left out. No other isomer of what leaves was searched.", "series": [{"series": "Selective deposition: a molecule's loss from a layer of SiMe₂(nBu)(NMe₂) [butyl(dimethylamino)dimethylsilane] on each surface, by H₂O [water]", "what_changes": "the surface"}, {"series": "Selective deposition: a molecule's loss from a layer of each inhibitor on bare Cu(111), by H₂O [water]", "what_changes": "the inhibitor"}, {"series": "Selective deposition: a molecule's loss from a layer of SiMe₂(nBu)(NMe₂) [butyl(dimethylamino)dimethylsilane] on bare Cu(111), by each co-reactant", "what_changes": "the co-reactant"}], "method": {"slab": "The slab was cut from the bulk crystal, with 4 atomic layers. The lowest 2 are held at the bulk's places. Its pattern was then repeated in a wider cell. It carries a layer of SiC₈H₂₀N from SiMe₂(nBu)(NMe₂), held by C–Cu and N–Cu bonds (SiMe₂(nBu)(NMe₂) → SiC₈H₂₀N* + ½ H₂), with 2 in the cell, or 1.3 per nm². Learned potentials proposed that packing, and it's full by our own criterion. For each sort of loss up to three molecules were tried, from the half that the potential finds better held (or the nearest pairs, for a disulfide), and the easiest is given. A weaker one may go sooner, and the last ones later. For this record DFT relaxed all but the 54 held atoms of the slab's 168 (Cu₁₀₈Si₂C₁₆H₄₀N₂), in a periodic cell of 13.08 by 13.08 Å at 120° (1.48 nm²) that is 27.5 Å high.", "dft": "Plane-wave PAW DFT, with a cutoff of 540 eV (around which the plane waves fade out), a 2×2 mesh of k-points shifted from Γ by 0.5 and 0.5 of a step, Gaussian smearing of 0.2 eV and a dipole correction. Each gas is one molecule in a box, at the same cutoff. Structures were converged on r²SCAN+rVV10's own forces, to 0.03 eV/Å unless a doubt says otherwise, by our optimiser, in which a learned potential only chooses the next point. Each energy is then a single point with a search for lower electronic states, magnetic ones included. The values in optB88-vdW, rev-vdW-DF2 and RPBE are such single points on r²SCAN+rVV10's structures, and not those methods' own minima or saddles. RPBE has no dispersion term, so can put a state that dispersion binds, as it does a large adsorbed molecule, far too high.", "search_for_poses": "The bound state is the lowest unreacted one that the searches for reactions met, so only places near the reacting sites were tried.", "search_for_reactions": "The sorts of reaction were chosen by rule, from the molecule's groups and the face's sites. Each was searched with the potential PET-MAD (PET-MAD-S 1.6, learned from r²SCAN without spin), with D3(BJ) added, from many docked starts at a few sites of each kind, by climbing from half-made bonds and by driving them. DFT followed the likeliest paths of the likeliest sorts, going by their tops and by how firmly their products are held. A product is its own path's, and a lower one may lie at another site. A saddle has a negative curvature in DFT, and was followed down on both sides. No barrier was searched for between the gas, the bound state and a path's own start. A lower path, or another reaction altogether, may exist.", "warnings": "The optimiser's points go through the program's interface for dynamics, which can warn of a trajectory's energy whenever the search jumps to an unrelated structure. A real change of electronic state at a given structure shows against its single point, and is then listed as a doubt.", "states": "All of these are r²SCAN+rVV10's, unless a key names another method. An atom's number is its place in the cell, and a bonded neighbour is any atom within about 1.3 times the sum of the covalent radii, which at a saddle can be a mere contact. Energies count from the surface before the step, with any arriving gas far away. An imaginary wavenumber is from DFT's curvature along a direction that the optimiser's model gave, so its size is a lower limit. Where a molecule has no bound empty level, its LUMO is a state of its box. A d band's centre is taken from 10 eV below the Fermi level to 5 eV above. The dipole is the whole cell's, and is positive where its positive end is on top. Lists of vibrations hold the other atoms still, and so can give a smaller imaginary one. Positions are those of the molecule and the atoms that hold it, with the vacuum along +z."}, "known_errors": ["This method's transition states missed our check against measurements: r²SCAN+rVV10 put 18 of 19, mostly of small molecules on silicon and metals, lower against the gas than experiments do, and was off by 0.38 eV on average (76% of their mean size, or 3.7 decades in a rate at 250 °C), and rev-vdW-DF2 by 0.30 eV (59%). A second check judged r²SCAN+rVV10's mean errors by pass marks that we fixed beforehand. Its measurements are mostly of small molecules, and its desorptions mostly of weakly bound ones, near 200 K. The 55 free-energy barriers to desorption from metals were 22% off, mostly too high, which passes, but is no better than guessing one value for all (rev-vdW-DF2 was 30% off, mostly too low, and misses). Without Au and Ag r²SCAN+rVV10's error is 32%, which would miss. The 31 on bare oxides and graphite were 18% off, which passes (rev-vdW-DF2 was 29% off, and misses). The 20 prefactors of desorption were 1.5 decades off, mostly too high, which only just passes, but is no better than guessing one value for all. The 16 free-energy barriers to a first reaction on metals were 26% off, mostly too low, which misses (rev-vdW-DF2 was 26% off, mostly too low, and misses). The 14 free-energy barriers to a layer's decomposition on metals were 51% off, mostly too high, which misses, and is no better than guessing one value for all (rev-vdW-DF2 was 50% off, and misses). The worst was four times too high, in a perfect layer that left its fragments no free site, and 3 more layers gave no value. The 10 chances that a precursor reacts at a collision were 4.2 decades off, too high in 8, which misses, and is no better than guessing one value for all (rev-vdW-DF2 was 4.0 decades off, too high in 8, and misses). About half of those references are our estimates from the dose that saturates a face, whereas the calculation is for its best site. The 12 chances that H₂ or CH₄ reacts at a collision with a metal were 1.6 decades off, too high in 12, which passes (rev-vdW-DF2 was 1.0 decades off, too high in 10, and passes). The 43 full layers' densities were 27% off, which misses. On metals the outcome was right for 42 of 43 molecules that react on heating, and 18 of 27 that leave whole, which misses. Another 5 of its slowest cases hadn't ended. No rate was checked for a precursor of Mo, Ru or Hf, on a native oxide, or for any precursor on a layer.", "Outside the rates, energies are electronic ones, extrapolated to no smearing, with no zero-point, thermal or entropy terms and no spin–orbit coupling. They hold for this slab and coverage, and the slab's size wasn't varied for this case.", "The layer is one small, perfect patch, and its neighbours' rearranging adds noise to every energy. A molecule beside a gap, a step or an earlier loss may go much sooner. One that has made further bonds to the face or to its neighbours, which this layer leaves out, may go much later.", "These are calculated steps on ideal slabs, and no forecast of whether or where a film grows, even where the methods agree. A rule that we built on such steps called 22 of 50 published cases of selective deposition rightly (44%), where always saying “no selectivity” gets 25."], "binding": {"value": {"quantity": "adsorption energy, which is negative where it binds. With its sign turned it's the barrier to desorption, if none lies in the way of adsorption", "eV": {"r²SCAN+rVV10": -0.44, "optB88-vdW": -0.42, "rev-vdW-DF2": -0.37, "RPBE": -0.07}, "agreement": "The slab's 3 methods with dispersion agree on the sign, and span 0.07 eV, or 16% of r²SCAN+rVV10's value. RPBE, without dispersion, has the same sign as r²SCAN+rVV10."}, "held_by": "no bond or hydrogen bond, going by distances", "shortest_distances_Å": {"its H to the face's Cu": 2.69}, "states": {"the surface alone": {"bonded_neighbours_Å": {"Cu106": "9 Cu at 2.48 to 2.52"}, "bader_charges_e": {"Cu106": -0.04}, "work_function_eV": 3.42, "d_band_centres_from_the_fermi_level_eV": {"Cu106": -2.68}, "dipole_e_Å": 1.25}, "the free molecule": {"bonded_neighbours_Å": {"O169": "H170 0.96, H171 0.96", "H170": "O169 0.96", "H171": "O169 0.96"}, "bader_charges_e": {"O169": -1.13, "H170": 0.57, "H171": 0.57}, "homo_lumo_gap_eV": {"r²SCAN+rVV10": 7.22}}, "the bound molecule": {"bonded_neighbours_Å": {"Cu106": "9 Cu at 2.47 to 2.52", "O169": "H171 0.97, H170 0.97", "H170": "O169 0.97", "H171": "O169 0.97"}, "bader_charges_e": {"Cu106": -0.05, "O169": -1.17, "H170": 0.55, "H171": 0.56, "sum over the atoms from the gas": -0.06}, "work_function_eV": 3.65, "dipole_e_Å": 1.06}}, "vibrations": {"method": "r²SCAN+rVV10, harmonic, with imaginary wavenumbers written as negative", "moving_atoms": "H2O", "zero_point_energy_less_the_reactants_eV": 0.03, "wavenumbers_per_cm": [3748, 3667, 1620, 286, 206, 159, 100, 29, 5]}, "positions_Å": "Cu106 5.08 8.80 12.12; O169 4.58 8.62 15.28; H170 4.42 7.94 14.61; H171 4.96 9.34 14.75"}, "reactions": [{"sort": "the group's replacement by the co-reactant", "equation": "C₈H₂₀NSi* + H₂O → SiMe₂(nBu)(NMe₂) + OH*", "reacting_bonds": {"where_the_path's_search_began": "at a Cu atom bonded to one C and nine Cu, for the first molecule that was tried", "bonds_to_form": ["H170–C114"], "bonds_to_break": ["O169–H170"], "pairs_that_the_search_drew_together": ["O169–Cu82"], "bonds_free_to_break_or_stay": ["C114–Cu82", "C114–Cu100", "C114–Cu104", "N131–Cu99"]}, "outcome": "One saddle was found on the path.", "values": [{"quantity": "barrier, from the bound molecule to the highest saddle", "eV": {"r²SCAN+rVV10": 1.18, "optB88-vdW": 1.21, "rev-vdW-DF2": 1.2, "RPBE": 1.24}, "agreement": "The slab's 3 methods with dispersion span 0.03 eV, or 3% of r²SCAN+rVV10's value."}, {"quantity": "energy of the highest saddle, from the reactants apart", "eV": {"r²SCAN+rVV10": 0.74, "optB88-vdW": 0.79, "rev-vdW-DF2": 0.83, "RPBE": 1.17}, "agreement": "The slab's 3 methods with dispersion agree on the sign, and span 0.09 eV, or 12% of r²SCAN+rVV10's value. RPBE, without dispersion, has the same sign as r²SCAN+rVV10."}, {"quantity": "reaction energy with all the products on the surface, from the reactants apart", "eV": {"r²SCAN+rVV10": -0.67, "optB88-vdW": -0.79, "rev-vdW-DF2": -0.62, "RPBE": -0.74}, "agreement": "The slab's 3 methods with dispersion agree on the sign, and span 0.17 eV, or 25% of r²SCAN+rVV10's value. RPBE, without dispersion, has the same sign as r²SCAN+rVV10."}, {"quantity": "reaction energy with the by-product in the gas, from the reactants apart", "eV": {"r²SCAN+rVV10": 0.53, "optB88-vdW": 0.55, "rev-vdW-DF2": 0.38, "RPBE": -1.6}, "agreement": "The slab's 3 methods with dispersion agree on the sign, and span 0.17 eV, or 32% of r²SCAN+rVV10's value. RPBE, without dispersion, has the opposite sign to r²SCAN+rVV10."}, {"quantity": "desorption energy of the by-product, which includes the surface's relaxation afterwards, with no barrier searched for", "eV": {"r²SCAN+rVV10": 1.2, "optB88-vdW": 1.34, "rev-vdW-DF2": 1.0, "RPBE": -0.86}, "agreement": "The slab's 3 methods with dispersion agree on the sign, and span 0.34 eV, or 28% of r²SCAN+rVV10's value. RPBE, without dispersion, has the opposite sign to r²SCAN+rVV10."}], "states": [{"state": "the path's start", "is": "a minimum", "energy_eV": -0.06, "lengths_Å": {"H170–C114": 4.02, "O169–H170": 0.97, "O169–Cu82": 3.8, "C114–Cu82": 2.08, "C114–Cu100": 2.36, "C114–Cu104": 2.44, "N131–Cu99": 2.26}}, {"state": "the saddle", "is": "a saddle", "energy_eV": 0.74, "lengths_Å": {"H170–C114": 1.47, "O169–H170": 1.16, "O169–Cu82": 2.7, "C114–Cu82": 2.3, "C114–Cu100": 3.06, "C114–Cu104": 3.01, "N131–Cu99": 2.39}, "angles_deg": {"O169–H170–C114": 175, "Cu82–C114–H170": 64, "Cu100–C114–H170": 114, "Cu104–C114–H170": 80}, "imaginary_wavenumber_per_cm": 1013, "bonded_neighbours_Å": {"Cu82": "C114 2.30, 9 Cu at 2.48 to 2.66", "Cu99": "9 Cu at 2.51 to 2.68", "Cu100": "9 Cu at 2.44 to 2.62", "Cu104": "9 Cu at 2.46 to 2.57", "C114": "H116 1.10, H115 1.11, Si109 1.85, Cu82 2.30", "N131": "C130 1.47, C132 1.47, Si109 1.80", "O169": "H171 0.97, H170 1.16, Cu84 2.07, Cu83 2.14", "H170": "O169 1.16"}, "bader_charges_e": {"Cu82": 0.13, "Cu99": 0.13, "Cu100": -0.03, "Cu104": 0.01, "C114": -1.17, "N131": -1.42, "O169": -1.2, "H170": 0.51}, "work_function_eV": 3.38, "dipole_e_Å": 1.3, "other_bonds_since_the_reactants": "Cu83–O169 and Cu84–O169 formed"}, {"state": "the path's end", "is": "a minimum", "energy_eV": -0.67, "lengths_Å": {"H170–C114": 1.1, "O169–H170": 2.96, "O169–Cu82": 1.99, "C114–Cu82": 3.86, "C114–Cu100": 3.74, "C114–Cu104": 4.1, "N131–Cu99": 3.23}, "bonded_neighbours_Å": {"Cu82": "O169 1.99, 9 Cu at 2.45 to 2.70", "Cu99": "9 Cu at 2.46 to 2.55", "Cu100": "9 Cu at 2.45 to 2.55", "Cu104": "9 Cu at 2.47 to 2.56", "C114": "H115 1.09, H116 1.09, H170 1.10, Si109 1.87", "N131": "C130 1.45, C132 1.46, Si109 1.75", "O169": "H171 0.96, Cu84 1.98, Cu82 1.99, Cu83 2.00", "H170": "C114 1.10"}, "bader_charges_e": {"Cu82": 0.19, "Cu99": 0.02, "Cu100": -0.03, "Cu104": -0.02, "C114": -0.76, "N131": -1.49, "O169": -1.21, "H170": 0.02}, "work_function_eV": 3.57, "dipole_e_Å": 1.14, "other_bonds_since_the_reactants": "Cu83–O169 and Cu84–O169 formed"}, {"state": "the surface after the step", "is": "a minimum", "lengths_Å": {"O169–Cu82": 2.01}, "bonded_neighbours_Å": {"Cu82": "O169 2.01, 9 Cu at 2.45 to 2.69", "Cu99": "9 Cu at 2.46 to 2.55", "Cu100": "9 Cu at 2.45 to 2.55", "Cu104": "9 Cu at 2.47 to 2.56", "O169": "H171 0.96, Cu83 2.00, Cu84 2.01, Cu82 2.01"}, "bader_charges_e": {"Cu82": 0.19, "Cu99": -0.04, "Cu100": -0.05, "Cu104": -0.03, "O169": -1.21}, "work_function_eV": 3.75, "dipole_e_Å": 0.99, "other_bonds_since_the_reactants": "Cu83–O169 and Cu84–O169 formed"}, {"state": "the leaving gas", "is": "a molecule of SiC₈H₂₁N", "lengths_Å": {"H170–C114": 1.09}, "bonded_neighbours_Å": {"C114": "H170 1.09, H115 1.09, H116 1.09, Si109 1.87", "N131": "C132 1.45, C130 1.45, Si109 1.73", "H170": "C114 1.09"}, "bader_charges_e": {"C114": -0.73, "N131": -1.51, "H170": -0.01}, "homo_lumo_gap_eV": {"r²SCAN+rVV10": 4.72}}], "vibrations_at_its_top": {"method": "r²SCAN+rVV10, harmonic, with imaginary wavenumbers written as negative", "moving_atoms": "C8H22NOSi", "zero_point_energy_less_the_reactants_eV": -0.03, "wavenumbers_per_cm": [3723, 3100, 3091, 3088, 3079, 3065, 3060, 3052, 3038, 3016, 3011, 3009, 3000, 3000, 2991, 2988, 2968, 2958, 2943, 2931, 2848, 1594, 1502, 1490, 1488, 1484, 1479, 1474, 1472, 1458, 1448, 1447, 1440, 1436, 1415, 1399, 1373, 1340, 1336, 1309, 1293, 1262, 1247, 1214, 1191, 1161, 1137, 1127, 1104, 1085, 1062, 1045, 1032, 999, 931, 906, 892, 890, 869, 806, 781, 766, 759, 718, 690, 678, 667, 625, 598, 463, 427, 407, 400, 375, 341, 333, 314, 294, 288, 274, 271, 251, 229, 223, 193, 191, 187, 170, 155, 148, 121, 110, 91, 76, 56, 52, 45, 32, -1017]}, "positions_Å": {"the saddle": "Cu82 -1.47 5.12 12.25; Cu83 -1.46 2.47 12.19; Cu84 0.79 3.74 12.12; Cu99 -3.71 6.27 12.37; Cu100 -1.46 7.60 12.06; Cu104 0.76 6.30 12.11; Si109 -2.51 5.49 15.54; C110 -2.24 6.26 17.23; H111 -1.92 7.30 17.16; H112 -3.14 6.23 17.85; H113 -1.46 5.71 17.76; C114 -1.05 5.70 14.43; H115 -1.14 6.72 14.01; H116 -0.09 5.75 14.98; C117 -0.19 0.99 16.84; C118 -1.51 1.53 16.30; C119 -1.69 3.02 16.57; C120 -2.86 3.67 15.80; H121 -0.11 1.13 17.92; H122 0.66 1.50 16.38; H123 -0.08 -0.08 16.62; H124 -2.34 0.97 16.74; H125 -1.56 1.35 15.22; H126 -0.75 3.53 16.33; H127 -1.83 3.18 17.65; H128 -2.95 3.20 14.81; H129 -3.81 3.48 16.32; C130 -5.20 5.77 15.14; N131 -3.89 6.33 14.75; C132 -3.89 7.76 15.08; H133 -5.36 5.82 16.22; H134 -5.28 4.73 14.81; H135 -6.00 6.33 14.65; H136 -2.91 8.20 14.86; H137 -4.11 7.93 16.15; H138 -4.64 8.29 14.48; O169 -0.30 3.26 13.81; H170 -0.68 4.33 14.05; H171 0.12 2.78 14.53", "the surface after the step": "Cu82 -1.52 5.11 12.20; Cu83 -1.50 2.42 12.19; Cu84 0.81 3.77 12.19; Cu99 -3.68 6.29 12.13; Cu100 -1.47 7.56 12.12; Cu104 0.74 6.32 12.11; O169 -0.74 3.76 13.46; H171 -0.73 3.77 14.42"}}], "rates": {"about": "Rates are by transition-state theory, from each named method's energies on r²SCAN+rVV10's structures, with a value for each temperature. The spread is the range of the methods' logarithms. rev-vdW-DF2 and optB88-vdW are close kin, so their agreement shows little. Gases are ideal, with their translation, rigid rotation, symmetry number and spin. Calculated vibrations are r²SCAN+rVV10's harmonic ones, of the whole molecule and of the surface's light atoms that it engages. A small imaginary one counts as real, and any under 50 cm⁻¹ is raised to that. Every site is taken to cover 0.2 nm², to match the calculated one, to ignore its neighbours and to trap each molecule that strikes it while it's empty. Desorption follows from that by detailed balance. “At once” marks a constant over kT/h, about 10¹³ s⁻¹, where this theory fails and no spread is given. A reaction's rate is how fast an unreacted site is converted for good, if that were its only reaction. A layer's group that leaves as a molecule counts as lost only once it's in the gas. The rate includes the wait for a molecule, so it can't exceed the collisions, and methods that all reach that limit may still differ on the barrier. Tunnelling, other conformers and a weakly bound molecule's free gliding are left out, so the spread isn't the whole error. These are single steps on an ideal face, and not rates of growth.", "celsius": [150, 250, 350, 450], "gas_pressure_Pa": 10, "log10_collisions_with_a_site_per_second": [4.8, 4.7, 4.7, 4.7], "the_whole_molecule": {"vibrations": "calculated", "entropy_of_adsorption_J_per_mol_K_at_250_C_and_1_bar": -100, "desorption": {"log10_prefactor_per_second_at_250_C": 13.7, "arrhenius_activation_energy_eV_at_250_C": {"r²SCAN+rVV10": 0.35, "rev-vdW-DF2": 0.27, "optB88-vdW": 0.32}, "log10_rate_constant_per_second": {"r²SCAN+rVV10": [9.6, 10.4, 10.9, 11.3], "rev-vdW-DF2": [10.5, 11.1, 11.5, 11.8], "optB88-vdW": [9.9, 10.6, 11.1, 11.4], "spread": [0.9, 0.7, 0.6, 0.5]}}, "log10_share_of_sites_taken_if_it_did_not_react": {"r²SCAN+rVV10": [-4.8, -5.6, -6.2, -6.6], "rev-vdW-DF2": [-5.7, -6.4, -6.8, -7.1], "optB88-vdW": [-5.1, -5.9, -6.4, -6.8], "spread": [0.9, 0.8, 0.6, 0.5]}}, "reactions": [{"equation": "C₈H₂₀NSi* + H₂O → SiMe₂(nBu)(NMe₂) + OH*", "vibrations": "calculated", "over_its_transition_state_from_the_bound_molecule": {"log10_prefactor_per_second_at_250_C": 10.4, "arrhenius_activation_energy_eV_at_250_C": {"r²SCAN+rVV10": 1.08, "rev-vdW-DF2": 1.09, "optB88-vdW": 1.1}, "log10_rate_constant_per_second": {"r²SCAN+rVV10": [-2.4, 0.0, 1.7, 2.9], "rev-vdW-DF2": [-2.6, -0.1, 1.6, 2.8], "optB88-vdW": [-2.7, -0.2, 1.5, 2.7], "spread": [0.3, 0.2, 0.2, 0.2]}}, "log10_reverse_rate_constant_per_second": {"r²SCAN+rVV10": [-4.2, -1.3, 0.7, 2.1], "rev-vdW-DF2": [-4.7, -1.7, 0.3, 1.8], "optB88-vdW": [-6.3, -3.0, -0.7, 0.9], "spread": [2.1, 1.7, 1.4, 1.2]}, "desorption_of_its_by_product": {"log10_prefactor_per_second_at_250_C": 18.5, "arrhenius_activation_energy_eV_at_250_C": {"r²SCAN+rVV10": 1.13, "rev-vdW-DF2": 0.93, "optB88-vdW": 1.27}, "log10_rate_constant_per_second": {"r²SCAN+rVV10": [5.0, 7.6, 9.3, 10.6], "rev-vdW-DF2": [7.4, 9.5, 10.9, 11.9], "optB88-vdW": [3.3, 6.2, 8.2, 9.6], "spread": [4.1, 3.3, 2.7, 2.3]}}, "log10_chance_that_a_colliding_molecule_reacts_before_it_leaves": {"r²SCAN+rVV10": [-12.0, -10.3, -9.2, -8.4], "rev-vdW-DF2": [-13.1, -11.2, -10.0, -9.0], "optB88-vdW": [-12.6, -10.8, -9.6, -8.7], "spread": [1.1, 0.9, 0.8, 0.6]}, "log10_rate_per_site_per_second": {"r²SCAN+rVV10": [-7.2, -5.6, -4.5, -3.7], "rev-vdW-DF2": [-8.3, -6.5, -5.3, -4.3], "optB88-vdW": [-7.8, -6.1, -4.9, -4.0], "spread": [1.1, 0.9, 0.8, 0.6]}}]}, "run_times": ["r²SCAN+rVV10 relaxation, with the learned potential PET-MAD choosing the steps, 5 runs (140 to 171 atoms): 415 to 2,847 s each on 16 vCPUs (AMD EPYC, Intel Xeon).", "r²SCAN+rVV10 single point, with a search for lower electronic states, 8 runs (140 to 171 atoms): 989 to 3,375 s each on 16 vCPUs (AMD EPYC, Intel Xeon).", "r²SCAN+rVV10 relaxation of a molecule in the DFT code, with the learned potential PET-MAD choosing the steps, 2 runs (3 to 31 atoms): 14 to 70 s each on 8 vCPUs (AMD EPYC).", "r²SCAN+rVV10 single point of a molecule in the DFT code, with a search for lower electronic states, 2 runs (3 to 31 atoms): 15 to 52 s each on 8 vCPUs (AMD EPYC).", "search for the step's paths with the learned potential PET-MAD and D3(BJ) (171 atoms): 2,567 s on 32 vCPUs (AMD EPYC).", "r²SCAN+rVV10 search for saddles and their ends in the DFT code, with the learned potential PET-MAD choosing the steps (171 atoms): 9,508 s on 16 vCPUs (Intel Xeon).", "anneals by molecular dynamics, and relaxations with a learned potential, and not DFT (140 atoms): 90 s on one shared H100.", "rev-vdW-DF2 single point of a molecule in the DFT code, with a search for lower electronic states, 2 runs (3 to 31 atoms): 9 to 203 s each on 8 vCPUs (AMD EPYC, Intel Xeon).", "optB88-vdW single point of a molecule in the DFT code, with a search for lower electronic states, 2 runs (3 to 31 atoms): 16 to 112 s each on 8 vCPUs (AMD EPYC, Intel Xeon).", "RPBE single point of a molecule in the DFT code, with a search for lower electronic states, 2 runs (3 to 31 atoms): 6 to 140 s each on 8 vCPUs (AMD EPYC, Intel Xeon).", "rev-vdW-DF2 single point, with a search for lower electronic states (168 atoms): 754 s on 16 vCPUs (Intel Xeon).", "optB88-vdW single point, with a search for lower electronic states (168 atoms): 828 s on 16 vCPUs (AMD EPYC).", "RPBE single point, with a search for lower electronic states (168 atoms): 873 s on 16 vCPUs (Intel Xeon).", "rev-vdW-DF2 single points on 4 structures in the DFT code, with a search for lower electronic states (171 atoms): 4,106 s on 16 vCPUs (AMD EPYC).", "optB88-vdW single points on 4 structures in the DFT code, with a search for lower electronic states (171 atoms): 7,862 s on 16 vCPUs (Intel Xeon).", "RPBE single points on 4 structures in the DFT code, with a search for lower electronic states (171 atoms): 2,666 s on 16 vCPUs (AMD EPYC).", "r²SCAN+rVV10 force constants by finite differences in the DFT code, 11 runs (140 to 171 atoms): 896 to 11,227 s each on 16 vCPUs (AMD EPYC, Intel Xeon).", "r²SCAN+rVV10 force constants by finite differences in the DFT code, 2 runs (3 to 31 atoms): 57 to 4,194 s each on 8 vCPUs (AMD EPYC, Intel Xeon)."]}